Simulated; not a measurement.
{"material": "amorphous Ge₂₈Ga₂₅Se₃₃Te₁₄", "family": "selector and phase-change alloys", "design": {"base": "Se", "second": "Ge", "second_percent": 28, "third": "Te", "third_percent": 14, "fourth": "Ga", "fourth_percent": 25}, "nominal_atomic_percent": {"Ga": 25.0, "Ge": 28.0, "Se": 33.0, "Te": 14.0}, "method": "One cell of this glass, which learned potentials quenched from the melt and DFT then relaxed. One cell's values scatter about the glass's. The melts were cooled under a load, which was chosen to bring six trial glasses near their measured densities. So fast a quench leaves more disorder than a real glass has, and the composition may really crystallise or unmix. VASP then calculated the cells in r²SCAN+rVV10 at one k-point, without spin. A cell counts as relaxed if no force is over 0.15 eV/Å. A learned potential proposes how the ions follow a strain or a field, and directions in which it slides are pinned. That can leave one cell's modulus a fifth too high. The moduli are Voigt's averages, an upper bound. Neighbours are counted within 0.4 Å of the sum of their covalent radii but not across four-membered rings, and their means are over the atoms. The mean bond length averages each kind of bond's median. The formation energy is from the elements' crystals and molecules, whose runs had their own cutoff and k-meshes, with no correction. The electrons' responses are plain r²SCAN's. The spectrum is of independent electrons on a finer mesh, with the empty bands raised by HSE06's shift. Tauc's line is fitted where α is 100,000 to 400,000 per cm. The index is at 1550 nm, from that spectrum alone. The index leaves out the defects' absorption, below the Tauc gap or under 0.25 eV in r²SCAN. A nearly gapless cell's index can be a fifth from the others'.", "check_against_measurements": {"summary": "Against measurements on chalcogenide films and glasses, this method's mean error, and its root-mean-square error in a change, were: density 3% low and 4% (32 cases, and 1 with no value); Young's modulus 14% low and 20% (32 cases); index 7% high and 11% (18 cases); dielectric constant κ 4% high and 24% (8 cases, and 2 with no value); Tauc gap 22% low and 29% (27 cases). Over amorphous materials of all sorts, they were 1% high and 2% for 50 bond lengths, and 1% high and 13% for 53 coordination numbers. Between like materials the Tauc gap did no better than predicting no change. There were too few cases to judge dielectric constant κ. No formation energy or thermal conductivity was compared.", "properties": {"density": {"bar": "met", "least_change_taken_as_resolved": "10%"}, "Young's modulus": {"bar": "missed, with an error in a change of 20%, against a bar of 13% and 44% for predicting no change", "least_change_taken_as_resolved": "22%"}, "refractive index": {"bar": "missed, with an error in a change of 11%, against a bar of 3.5% and 22% for predicting no change", "least_change_taken_as_resolved": "13%"}, "mean bond length": {"bar": "missed, with an error in a change of 2.7% among films, against a bar of 2% and 22% for predicting no change", "least_change_taken_as_resolved": "4%"}, "mean coordination number": {"bar": "missed, with an error in a change of 13% (15% among films), against a bar of 10% and 69% for predicting no change", "least_change_taken_as_resolved": "17%"}}, "failed": {"Tauc gap, between like materials": "an error in a change of 29%, against a bar of 9% and 24% for predicting no change"}}, "atoms_in_the_cell": {"Ga": 24, "Ge": 27, "Se": 32, "Te": 14}, "density_g_per_cm3": 5.098, "youngs_modulus_gpa": 42.632, "mean_coordination": 3.299, "mean_bond_length_angstrom": 2.532, "formation_energy_ev_per_atom": -0.267, "bulk_modulus_gpa": 29.826, "shear_modulus_gpa": 16.894, "failures": [], "structure_from_the_learned_potential": {"cubic_cell_side_angstrom": 13.788, "positions_angstrom": {"Ga": [[6.184, 0.778, 6.917], [11.235, 2.578, 3.882], [11.305, 6.447, 5.778], [3.167, 0.16, 0.492], [2.023, 10.103, 5.144], [9.264, 2.194, 9.32], [5.886, 11.193, 5.649], [6.74, 8.114, 0.096], [4.192, 10.605, 2.041], [4.786, 12.693, 10.742], [12.229, 12.406, 0.684], [12.036, 9.811, 5.408], [8.24, 5.31, 11.407], [6.502, 3.944, 9.252], [8.696, 8.839, 6.198], [12.133, 9.566, 7.841], [0.18, 2.582, 1.509], [1.783, 10.63, 11.181], [13.093, 7.143, 2.176], [2.935, 12.343, 8.011], [6.649, 0.259, 2.635], [0.41, 3.563, 4.859], [13.086, 0.176, 9.772], [10.666, 8.29, 12.959]], "Ge": [[9.283, 9.886, 2.346], [11.874, 2.992, 11.408], [6.983, 3.518, 4.36], [3.813, 6.721, 9.764], [12.393, 5.042, 12.638], [13.208, 3.247, 8.186], [12.852, 4.791, 1.267], [13.556, 10.603, 9.673], [4.896, 6.079, 2.609], [2.137, 6.776, 7.84], [1.177, 8.755, 1.494], [2.218, 9.018, 12.988], [10.855, 1.226, 12.821], [0.323, 11.094, 1.773], [2.986, 3.25, 12.742], [9.047, 0.535, 2.186], [9.27, 2.456, 0.571], [5.517, 2.863, 13.399], [2.848, 5.253, 5.931], [7.718, 11.567, 13.523], [6.138, 7.751, 10.252], [0.009, 5.74, 8.723], [10.268, 12.795, 11.552], [9.803, 12.162, 1.16], [13.717, 6.497, 11.123], [2.294, 6.868, 11.811], [7.107, 10.804, 8.79]], "Se": [[9.813, 10.546, 4.753], [7.649, 2.703, 7.458], [10.622, 4.032, 2.06], [11.928, 4.089, 5.709], [12.586, 8.616, 11.491], [9.695, 0.942, 4.481], [11.527, 8.911, 1.344], [3.006, 8.813, 3.241], [0.511, 12.636, 8.077], [2.588, 2.337, 1.39], [3.549, 12.001, 5.67], [6.176, 6.277, 12.377], [2.747, 5.48, 13.703], [8.483, 9.302, 12.572], [1.681, 5.271, 3.806], [0.254, 2.263, 10.537], [9.052, 6.685, 5.244], [10.071, 5.898, 12.936], [13.469, 1.582, 3.658], [7.52, 12.577, 6.815], [10.806, 4.039, 9.507], [11.841, 7.049, 8.09], [13.134, 0.838, 13.759], [13.004, 7.676, 4.565], [5.578, 0.426, 0.372], [7.713, 6.074, 9.136], [1.466, 9.035, 7.229], [6.273, 9.042, 6.514], [12.749, 12.17, 11.501], [6.759, 7.727, 2.405], [7.672, 2.877, 11.229], [2.503, 12.376, 2.179]], "Te": [[4.726, 9.936, 13.355], [10.594, 13.764, 8.85], [2.007, 2.87, 6.765], [4.281, 0.7, 8.743], [2.443, 13.254, 11.859], [7.356, 12.784, 11.056], [9.492, 9.495, 8.654], [6.632, 4.152, 1.652], [13.699, 11.58, 4.382], [3.918, 10.445, 9.54], [6.444, 11.386, 3.087], [5.182, 1.484, 4.521], [3.985, 4.111, 9.711], [5.421, 5.588, 5.388]]}}, "structure_relaxed_by_dft": {"cubic_cell_side_angstrom": 13.731, "positions_angstrom": {"Ga": [[6.186, 0.79, 6.891], [11.109, 2.577, 3.896], [11.268, 6.384, 5.723], [3.067, 0.171, 0.517], [2.02, 10.096, 5.093], [9.315, 2.209, 9.153], [5.871, 11.17, 5.675], [6.703, 8.003, 0.11], [4.192, 10.542, 2.012], [4.765, 12.586, 10.791], [12.209, 12.359, 0.595], [11.923, 9.734, 5.249], [8.304, 5.268, 11.255], [6.526, 3.935, 9.136], [8.699, 8.83, 6.218], [12.55, 9.328, 7.565], [0.134, 2.569, 1.585], [1.623, 10.585, 11.007], [13.055, 7.143, 2.08], [2.946, 12.394, 7.928], [6.541, 0.266, 2.603], [0.368, 3.521, 4.915], [13.1, 0.108, 9.894], [10.626, 8.247, 12.85]], "Ge": [[9.205, 9.757, 2.316], [11.794, 2.99, 11.343], [6.973, 3.56, 4.235], [3.779, 6.692, 9.746], [12.334, 4.998, 12.587], [13.222, 3.217, 8.222], [12.803, 4.773, 1.267], [13.381, 10.771, 9.418], [4.819, 5.986, 2.651], [2.176, 6.696, 7.802], [1.158, 8.753, 1.454], [2.195, 9.054, 12.899], [10.743, 1.317, 12.835], [0.305, 11.089, 1.774], [2.878, 3.208, 12.806], [8.945, 0.569, 2.147], [9.104, 2.567, 0.587], [5.469, 2.751, 13.145], [2.91, 5.079, 5.992], [7.693, 11.492, 13.574], [6.108, 7.726, 10.201], [0.058, 5.698, 8.717], [10.231, 12.835, 11.58], [9.791, 12.112, 1.237], [13.665, 6.471, 11.116], [2.299, 6.865, 11.802], [7.049, 10.455, 8.835]], "Se": [[9.711, 10.534, 4.687], [7.663, 2.733, 7.332], [10.523, 4.092, 2.109], [11.813, 4.024, 5.786], [12.517, 8.58, 11.378], [9.54, 0.951, 4.478], [11.466, 8.906, 1.271], [2.973, 8.758, 3.191], [0.54, 12.789, 7.948], [2.533, 2.318, 1.494], [3.569, 12.023, 5.601], [6.209, 6.184, 12.301], [2.794, 5.545, 13.691], [8.429, 9.251, 12.526], [1.702, 5.209, 3.895], [0.278, 2.27, 10.577], [9.005, 6.672, 5.237], [10.036, 5.864, 12.896], [13.322, 1.554, 3.713], [7.459, 12.507, 6.896], [10.811, 4.068, 9.407], [11.825, 6.992, 8.047], [13.027, 0.919, 0.028], [12.934, 7.622, 4.461], [5.464, 0.333, 0.37], [7.697, 6.116, 9.034], [1.428, 8.964, 7.177], [6.247, 8.988, 6.549], [12.67, 12.106, 11.737], [6.672, 7.675, 2.431], [7.812, 2.837, 11.058], [2.471, 12.301, 2.189]], "Te": [[4.733, 9.892, 13.255], [10.624, 13.696, 8.853], [1.93, 2.676, 6.79], [4.351, 0.728, 8.781], [2.375, 13.201, 11.81], [7.371, 12.602, 11.103], [9.594, 9.631, 8.553], [6.492, 4.108, 1.57], [13.608, 11.541, 4.351], [3.882, 10.428, 9.402], [6.424, 11.338, 3.093], [5.154, 1.531, 4.524], [4.026, 4.067, 9.691], [5.447, 5.564, 5.435]]}}, "run_times": ["melt and quench on a learned NEP in LAMMPS, and an anneal on PET-MAD-S 1.6, 6 runs (97 to 103 atoms): 1,043 to 1,399 s each on 4 vCPUs (AMD EPYC, Intel Xeon).", "r²SCAN+rVV10 relaxation in VASP, 6 runs (97 to 103 atoms): 397 to 1,332 s each on 16 vCPUs (AMD EPYC, Intel Xeon).", "r²SCAN response to a field in VASP, 4 runs (97 to 103 atoms): 1,297 to 2,979 s each on 16 vCPUs (AMD EPYC, Intel Xeon).", "r²SCAN+rVV10 force constants in VASP, 4 runs (97 to 103 atoms): 366 to 672 s each on 16 vCPUs (AMD EPYC, Intel Xeon).", "r²SCAN+rVV10 elastic constants in VASP, 6 runs (97 to 103 atoms): 656 to 1,108 s each on 16 vCPUs (AMD EPYC, Intel Xeon).", "HSE06 levels in VASP, 4 runs (97 to 103 atoms): 188 to 264 s each on 16 vCPUs (AMD EPYC).", "r²SCAN optical spectrum in VASP, 4 runs (97 to 103 atoms): 385 to 535 s each on 16 vCPUs (AMD EPYC, Intel Xeon)."]}